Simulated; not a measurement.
{"property": "migration barrier of a dopant or an impurity", "host": "SiC", "host_structure": "3C", "guest": "Li", "defect": "interstitial Li", "charge": 1, "unpaired_electrons": 0, "choice_of_charge": "Only this charge was tried. It needn't be the stable one at a given Fermi level.", "definition": "The highest point of the lowest path that was found on which the guest can travel without end in at least one direction, counted from the defect's lowest form (a form is a relaxed local minimum), at a fixed charge and spin. As for diffusion in equilibrium, the path needn't pass through that form, though a guest that starts there has to get out of it first. The guest may take a host atom's site while that atom stays beside it (within 3.3 Å for the lowest form, unless the path has a lower one, and about 4.7 Å on the way, or 0.3 Å more in the larger cell). It leaves out the energy to form the defect, and any trapping at others.", "method": "Plane-wave PAW DFT in our DFT code, on the host's r²SCAN lattice, with the supercell fixed and all atoms free. Forms were relaxed from many starts and joined by climbing-image elastic bands, in r²SCAN at 420 eV, in 128 sites with one mean-value k-point. The search then went on from its low forms and hops in 250 sites with one mean-value k-point. In all it took 47 relaxations and 15 bands in r²SCAN. r²SCAN's barrier is from single points on the deciding structures, at 520 eV with 2×2×2 k-points. HSE06's adds to each of those the change from r²SCAN to HSE06 in the 128-site cell, where both relaxed the forms and the bands. HSE06 had no search of its own. The barrier has no spin polarisation. Single points at 420 eV, with the searches' k-points, then tested the lowest form and the highest saddle against r²SCAN's triplet and, if that lay under 2.5 eV above, against a start with opposite spins. Warnings about magnetism can come from those. A charged cell has a uniform background, and no correction, which would nearly cancel in a barrier. There is no zero-point, thermal, spin–orbit or added dispersion term.", "known_errors": "Against measured barriers of interstitials, r²SCAN missed 13 in covalent semiconductors, mostly silicon, by 0.11 eV on average (at worst 0.75 too low); 5 of H, Li and He in TiO₂, SnO₂ and In₂O₃ by 0.42 eV on average (at worst 1.15 too low); and 10 loosely measured ones, most in nitrides, by 0.43 eV on average (at worst 1.15 too low). HSE06 did about as well. None was of a halogen or in HfO₂, ZrO₂ or Al₂O₃, and a measured barrier can include trapping or be along a harder direction. The search can miss a lower form or path. A second one, with other random starts and twice the effort, moved 3 of 97 barriers by over 0.1 eV. VASP, on the same structures, came within 0.02 eV of 18 r²SCAN barriers of closed-shell defects in hosts with a gap, on average, and 0.11 at worst.", "migration_barrier_eV": {"r2SCAN": 2.03, "HSE06": 2.01}, "r2SCAN_barrier_is_for_travel": "in all three dimensions", "directions": {"about": "These are r²SCAN's as relaxed, and those by extent count from form A. Directions and planes are in the conventional cell, and stand for their equivalents, which together may span more dimensions than one path does. All but the lowest had a lighter search, and so are upper bounds.", "r2SCAN_barriers_by_extent_of_travel_eV": {"in all three dimensions": 2.04}}, "path": {"about": "Structures and energies here are r²SCAN's as relaxed, before the final single points, and energies count from form A. A letter stands for all of a form's copies by symmetry, and a hop may be taken either way. Up to five of the lowest forms are listed, with those on the path. Other atoms than those named may lie well off their sites.", "forms": {"A": {"r2SCAN_energy_eV": 0.0, "is": "Li between the sites. Nearest to the guest are 4 C at 1.89 Å and 6 Si at 2.26 Å."}, "B": {"r2SCAN_energy_eV": 1.44, "is": "Li between the sites. Nearest to the guest are 4 Si at 2.04 Å and 6 C at 2.16 Å."}}, "hops": [{"hop": 1, "between": ["A", "B"], "largest_moves": "Li by 1.9 Å", "r2SCAN_energies_along_it_eV": [0.0, 0.94, 2.04, 1.69, 1.44], "is_the_highest": true}], "a_sequence_of_hops_that_repeats": [1, 1], "at_the_highest_saddle": "Nearest to the guest are 3 C at 1.86 Å and 3 Si at 1.98 Å."}, "r2SCAN_as_relaxed_by_sites_in_the_supercell_eV": {"128": 2.03, "250": 2.04, "128, for the larger cell's form and saddle": 2.03}, "structures": {"about": "The cells are the host's r²SCAN ones. The atoms are those within 4.5 Å of the guest, in Å from it, as r²SCAN relaxed them. The saddle needn't lie beside the lowest form.", "space_group": "F-43m (216)", "conventional_cell_ang": [[4.356, 0.0, 0.0], [0.0, 4.356, 0.0], [0.0, 0.0, 4.356]], "supercell_ang": [[0.0, 10.891, 10.891], [10.891, 0.0, 10.891], [10.891, 10.891, 0.0]], "lowest_form": ["Li 0.00 0.00 0.00", "C -1.09 -1.09 -1.09", "C -1.09 1.09 1.09", "C 1.09 -1.09 1.09", "C 1.09 1.09 -1.09", "Si -2.26 0.00 0.00", "Si 0.00 -2.26 0.00", "Si 0.00 0.00 2.26", "Si 0.00 0.00 -2.26", "Si 0.00 2.26 0.00", "Si 2.26 0.00 0.00", "C -3.28 -1.10 1.10", "C -3.28 1.10 -1.10", "C -1.10 -3.28 1.10", "C -1.10 -1.10 3.28", "C -1.10 1.10 -3.28", "C -1.10 3.28 -1.10", "C 1.10 -3.28 -1.10", "C 1.10 -1.10 -3.28", "C 1.10 3.28 1.10", "C 1.10 1.10 3.28", "C 3.28 1.10 1.10", "C 3.28 -1.10 -1.10", "Si -2.18 -2.18 2.18", "Si -2.18 2.18 -2.18", "Si 2.18 -2.18 -2.18", "Si 2.18 2.18 2.18", "Si -2.18 2.19 2.19", "Si -2.18 -2.19 -2.19", "Si 2.19 -2.19 2.19", "Si 2.19 2.19 -2.19"], "highest_saddle": ["Li 0.00 0.00 0.00", "C -1.75 0.45 0.45", "C 0.45 0.45 -1.75", "C 0.45 -1.75 0.45", "Si -0.72 -0.72 1.70", "Si -0.72 1.70 -0.72", "Si 1.70 -0.72 -0.72", "Si 1.52 1.52 1.52", "C 0.43 2.63 0.43", "C 0.43 0.43 2.63", "C 2.63 0.43 0.43", "Si -2.84 -0.65 -0.65", "Si -0.65 -2.84 -0.65", "Si -0.65 -0.65 -2.84", "C -1.73 -1.73 -1.73", "Si -2.84 1.54 1.54", "Si 1.54 1.54 -2.84", "Si 1.54 -2.84 1.54", "C 2.68 -1.79 -1.79", "C -1.79 2.68 -1.79", "C -1.79 -1.79 2.68", "Si -0.66 3.72 1.53", "Si -0.66 1.53 3.72", "Si 1.54 3.72 -0.66", "Si 1.54 -0.66 3.72", "Si 3.72 1.53 -0.66", "Si 3.72 -0.66 1.53", "C -1.74 2.62 2.62", "C 2.62 2.62 -1.74", "C 2.62 -1.74 2.62", "C -3.92 0.44 -1.74", "C -1.74 0.44 -3.92", "C -1.74 -3.92 0.44", "C -3.92 -1.74 0.44", "C 0.44 -3.92 -1.74", "C 0.44 -1.74 -3.92", "Si -2.85 1.53 -2.85", "Si -2.85 -2.85 1.53", "Si 1.53 -2.85 -2.85"]}, "warnings_in_any_run_including_those_set_aside": {"cutoff_below_recommended": "The cutoff of 420 eV is below the recommended 500 eV.", "neb_end_point": "The last end point is at least 1.380 eV higher than another geometry on the same side of the energy maximum, so the barrier from this end point is underestimated.", "lost_moment": "An atom or the cell lost its initial magnetic moment."}, "run_times": ["a first look at one charge, with several r²SCAN relaxations side by side, in our DFT code (129 atoms): 76 s on 16 vCPUs (AMD EPYC).", "a stretch of the search, which is many r²SCAN relaxations and elastic bands, in our DFT code, 2 runs (129 to 251 atoms): 522 to 1,424 s each on 16 vCPUs (AMD EPYC).", "r²SCAN single point, in our DFT code, 2 runs (129 atoms): 23 to 24 s each on 16 vCPUs (AMD EPYC).", "r²SCAN single point, at the higher cutoff and on the finer mesh, in our DFT code, 2 runs (251 atoms): 97 to 98 s each on 16 vCPUs (AMD EPYC).", "relaxations in r²SCAN and then in HSE06, in our DFT code (129 atoms): 76 s on 16 vCPUs (AMD EPYC).", "elastic bands in r²SCAN and then in HSE06, with their ends' relaxations, in our DFT code (129 atoms): 285 s on 16 vCPUs (AMD EPYC).", "HSE06 single point, in our DFT code (129 atoms): 64 s on 16 vCPUs (AMD EPYC).", "r²SCAN single points that test a closed shell against spin-polarised states, in our DFT code (251 atoms): 218 s on 16 vCPUs (AMD EPYC).", "r²SCAN and HSE06 single points that test a closed shell against spin-polarised states, in our DFT code, 2 runs (129 atoms): 309 to 322 s each on 16 vCPUs (AMD EPYC)."]}